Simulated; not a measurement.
{"formula": "Rb2MoI5Br", "space_group": "Fmm2", "property": "relaxed structure and formation energy", "method": {"name": "r²SCAN+U+rVV10 (U = 2.7 eV on Mo)", "program": "dft", "known_error": "On oxides and halides with a U in our tests, it missed measured formation enthalpies by 0.03 eV per atom and volumes by 2% on average. Its competing phases and elements may have used any of our builds. Put on one zero, their energies agreed within 0.13 meV per atom in nine of ten, but about one magnetic run in fifty ended in another state."}, "notes": ["A learned potential took the relaxation's first steps, and DFT finished it. No distortion of lower symmetry was looked for, except any that an order of spins or orbitals brings, so the crystal may be unstable against one.", "The values with spin–orbit coupling rest on a further run, with no atom moved and the spins started along c. All the others leave it out.", "The hull is built from a list of measured and predicted phases of these elements, in the same method. Most of those were relaxed by a learned potential and then loosely by DFT, which in a few left the potential's cell as it was.", "The energies of the metals with a U, and of O₂, F₂ and Cl₂, each have a shift that is fitted to measured formation enthalpies.", "A label such as I1 counts that element's sites, in the structure's order.", "The formation energy is relative to bcc Rb, Mo's fitted energy, solid I₂ and solid Br₂.", "Our list of phases has no other structure of this formula, so none was compared.", "Its gap is called direct or indirect in the zone of the magnetic cell, which is twice as large as the crystal's primitive cell and folds its bands.", "r²SCAN+U+rVV10 can choose the wrong magnetic order, or give one to a crystal that really has none."], "caution": "Some of these results are doubtful; see the notes after them.", "structure": {"cell": {"a": 10.854, "b": 12.203, "c": 10.506}, "sites": [["Rb", "8b", 0.25, 0.25, 0], ["Mo", "4a", 0, 0, 0.244], ["I", "4a", 0, 0, 0.5138], ["I", "8c", 0, 0.2321, 0.2485], ["I", "8d", 0.2429, 0, 0.7563], ["Br", "4a", 0, 0, 0.0011]], "relaxed_in": "r²SCAN+U+rVV10 (U = 2.7 eV on Mo)", "before_relaxation": {"source": "a calculated one from the Alexandria database", "space_group": "I4mm", "cell": {"a": 8.248, "c": 11.067}, "sites": [["Rb", "4b", 0, 0.5, 0], ["Mo", "2a", 0, 0, 0.2475], ["I", "2a", 0, 0, 0.497], ["I", "8c", 0.2393, 0.2393, 0.2489], ["Br", "2a", 0, 0, 0.0172]]}}, "values": {"formation_energy_eV_per_atom": -1.001, "energy_above_hull_meV_per_atom": 56, "band_gap_eV": 0.09, "gap_is_direct": false, "least_direct_gap_eV": 0.19, "density_g_per_cm3": 4.68, "volume_Å3_per_atom": 38.65, "magnetic_order": "antiferromagnetic", "kind_of_order_is_decided_in_this_method": false, "net_moment_μB_per_formula_unit": 0.0, "formation_energy_with_spin_orbit_eV_per_atom": -0.997, "band_gap_with_spin_orbit_eV": 0.0, "dimensions_of_bonding": 3, "is_polar": true, "nearest_neighbours_Å": {"Mo–Br": 2.55, "Mo–I": 2.79, "Rb–I": 3.77}, "neighbours": {"Rb": "10 I at 3.77 to 4.09 Å and 2 Br at 4.08 Å [RbI₁₀Br₂ cuboctahedron]", "Mo": "1 Br at 2.55 Å and 5 I (2 at 2.79 and 3 at 2.83 Å) [MoBrI₅ octahedron]", "I1": "1 Mo at 2.83 Å and 4 Rb at 4.09 Å", "I2": "1 Mo at 2.83 Å and 4 Rb (2 at 3.77 and 2 at 3.79 Å)", "I3": "1 Mo at 2.79 Å and 4 Rb (2 at 3.98 and 2 at 4.07 Å)", "Br": "1 Mo at 2.55 Å and 4 Rb at 4.08 Å"}, "lowest_mixture_of_other_formulas": [{"formula": "MoI3", "space_group": "C2/m", "share_of_atoms": 0.346, "formation_energy_eV_per_atom": -0.493, "structure_is_by_analogy": true}, {"formula": "RbI", "space_group": "Fm-3m", "share_of_atoms": 0.259, "formation_energy_eV_per_atom": -1.71, "structure_is_from": "the Materials Project"}, {"formula": "RbI3", "space_group": "Pnma", "share_of_atoms": 0.222, "formation_energy_eV_per_atom": -0.905, "structure_is_from": "the Materials Project"}, {"formula": "Rb3Mo2Br9", "space_group": "P6_3/mmc", "share_of_atoms": 0.173, "formation_energy_eV_per_atom": -1.406, "structure_is_from": "the Materials Project"}], "energy_above_that_mixture_meV_per_atom": 56}, "notes_on_the_results": {"notes": ["The crystal's relaxation began in space group I4mm with 9 atoms in the primitive cell, and didn't keep that symmetry.", "The magnetic order is undecided, since the lowest states are too close to rank with confidence.", "Against the structure on which the magnetic orders were first compared, the lowest one's relaxation strains the crystal by up to 6.7% and shifts atoms by up to 0.18 Å.", "Occupations of the d shells' natural orbitals, out of 1 for each spin, with U = 2.7 eV on Mo: Mo, majority 0.99 × 2, 0.86, 0.50, 0.47 and minority 0.35, 0.34, 0.10, 0.09 × 2.", "The electrons with a U may settle in several states, and this is the lowest that a search found in this cell.", "With spin–orbit coupling it has no gap, as the valence and conduction bands overlap by at least 0.04 eV.", "The gap in r²SCAN+U+rVV10 may be too narrow, but a U on Mo or W can also open a gap in a crystal that is really a metal."]}, "run_times": {"relaxation_and_ground_state": ["The learned potential PET-MAD, first guess at the structure, which DFT may not use (9 atoms): 9 s on 4 vCPUs (Intel Xeon).", "r²SCAN+U+rVV10 single point, 4 runs (9 atoms, 3×3×3 k-mesh, spin-polarised): 58 s to 2.0 min each on 4 vCPUs (Intel Xeon), summing to 5.1 min.", "r²SCAN+U+rVV10 search for the lowest filling of the orbitals, 3 runs (spin-polarised, light settings): from 36 s to 3.0 min (both of those: 9 atoms, 2×2×2 k-mesh) on 4 vCPUs (Intel Xeon), summing to 4.4 min.", "r²SCAN+U+rVV10 single point, 24 runs: from 18 s (9 atoms, 72 k-points, light settings) to 63 s (9 atoms, 75 k-points, spin-polarised, light settings) on 4 vCPUs (Intel Xeon), summing to 13 min.", "r²SCAN+U+rVV10 single point, 12 runs (spin-polarised, light settings): from 10 s (9 atoms, 128 k-points) to 82 s (36 atoms, 32 k-points) on 16 vCPUs (Intel Xeon), summing to 6.0 min.", "r²SCAN+U+rVV10 relaxation, 12 runs (spin-polarised): from 32 s (9 atoms, 256 k-points, 3 steps) to 2.6 min (18 atoms, 144 k-points, 4 steps) on 16 vCPUs (Intel Xeon), summing to 15 min.", "r²SCAN+U+rVV10 single point with band energies, 5 runs (18 atoms, spin-polarised): from 23 s (48 k-points, bands at 11 k-points) to 2.1 min (144 k-points, bands at 81 k-points) on 16 vCPUs (Intel Xeon), summing to 7.2 min.", "r²SCAN+U+rVV10+SOC single point with band energies (18 atoms, 48 k-points, bands at 11 k-points): 1.9 min on 16 vCPUs (Intel Xeon).", "Together these used 9.6 vCPU-hours."]}}